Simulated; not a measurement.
{"formula": "YPt2In", "space_group": "P6_3/mmc", "property": "surface energy and work function", "of": {"face": "(0 0 0 1)", "termination": "half a plane of In, with Pt at 0.82 Å beneath it as cut"}, "method": {"name": "r²SCAN on a slab", "program": "dft", "known_error": "In our r²SCAN tests, work functions were 0.2 eV too low on average and up to 0.7 (37 faces of 16 crystals), and five elements' mean surface energies within 21% of measurement; compounds' are untested."}, "notes": ["The surface stress is rough: in our test on one face of a metal, it went from 0.8 to 1.9 N/m with the mesh and the thickness.", "The cut leaves half of one plane on each side, and a face that ends in a whole plane can have very different values.", "The cut breaks 16.8 Pt–In (2.75 Å), 16.8 Pt–Pt (3.10 Å), 16.8 Y–In (3.46 Å) and 11.2 Y–Pt (3.07 Å) bonds per nm², for the two new faces together.", "The slab is bare and stoichiometric. A learned potential (PET-OMat) chose its cut and starting positions, from which r²SCAN relaxed it. A reconstruction may have been missed, and no other thickness was tried.", "The values leave out spin–orbit coupling."], "structure": {"cell": {"a": 4.548, "c": 9.015}, "sites": [["Y", "2c", "1/3", "2/3", 0.25], ["Pt", "4f", "1/3", "2/3", 0.591], ["In", "2a", 0, 0, 0]], "relaxed_in": "r²SCAN", "starting_structure": "a calculated one from the Materials Project", "slab": {"atoms": 32, "thickness_A": 18.0, "surface_cell": {"a": 4.55, "b": 7.88, "gamma": 90.0}}}, "values": {"surface_energy_J_per_m2": 1.44, "work_function_eV": 4.12, "tensile_surface_stress_averaged_over_directions_N_per_m": 1.0, "outer_atoms_move_out_from_slab_middle_A": {"In": 0.06}}, "ground_state": {"method": "r²SCAN", "program": "dft", "energy_above_hull_meV_per_atom": 0, "magnetic_order": "none"}, "notes_on_the_results": {"notes": ["Another cut of this face gives 1.38 J/m², as the mean of its two sides.", "Another cut of this face gives 1.32 J/m², as the mean of its two sides."]}, "run_times": {"this_property": ["The learned potential PET-OMat, first guess at the structure, which DFT may not use (8 atoms): 9 s on 4 vCPUs (AMD EPYC).", "The learned potential PET-OMat, screening and relaxations of candidate slabs, 3 runs (at most 112 atoms): from 29 s (1 face) to 3.5 min (13 faces) on 16 vCPUs (AMD EPYC), summing to 5.0 min.", "r²SCAN relaxation in a fixed cell, 6 runs (cell with vacuum): from 19 s (16 atoms, 64 k-points, 5 steps) to 1.8 min (32 atoms, 32 k-points, 5 steps) on 16 vCPUs (AMD EPYC), summing to 6.2 min.", "r²SCAN single point, 8 runs: from 19 s (16 atoms, 144 k-points, cell with vacuum) to 1.7 min (48 atoms, 36 k-points, cell with vacuum) on 16 vCPUs (AMD EPYC), summing to 7.1 min.", "r²SCAN single point, 3 runs (8 atoms): from 20 s (1,152 k-points) to 89 s (1,320 k-points) on 4 vCPUs (AMD EPYC), summing to 2.7 min.", "Together these used 5.1 vCPU-hours.", "These runs were for 6 cuts of its faces together."]}}